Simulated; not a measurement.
{"formula": "RaBPO5", "space_group": "P3_221", "property": "refractive index and optical absorption", "method": {"name": "r²SCAN by independent particles, moved to HSE06's gap, without excitons, local fields, phonons or spin–orbit coupling", "program": "dft", "known_error": "In our tests on 54 crystals with direct gaps over 1.2 eV, it missed the refractive index measured below the gap by 3% on average, while Abbe numbers were about a quarter too high, and absorption near the edge was often only half the measured."}, "notes": ["The onsets share the error of HSE06's gap. In our tests on 19 crystals other than halides to which it gave over 6 eV, HSE06 missed the measured gap, mostly an edge of absorption, by 0.65 eV on average, and was usually too narrow.", "The remaining notes are on the crystal's structure and ground state.", "Nearly all the compounds of Ra from which the hull is built are copies of like elements' compounds, so a missing competing phase is likelier than usual.", "The gap in r²SCAN is typically 20 to 30% too narrow, by our tests."], "values": {"refractive_index_at_long_wavelengths": 1.66, "electronic_permittivity": 2.74, "refractive_index_at_589_nm": 1.67, "refractive_index_at_589_nm_by_polarisation": {"across c": 1.66, "along c": 1.68}, "birefringence_at_long_wavelengths": 0.016, "birefringence_at_589_nm": 0.017, "abbe_number": 85, "onset_of_direct_absorption_at_1_per_μm_eV": 8.48, "onset_above_band_gap_eV": 1.36, "onset_of_direct_absorption_at_10_per_μm_eV": 8.89, "direct_absorption_at_589_nm_per_μm": 0, "efficiency_of_an_ideal_solar_cell_0.5_μm_thick_by_direct_absorption_percent": 0.0}, "structure": {"cell": {"a": 7.271, "c": 7.092}, "sites": [["Ra", "3a", 0.3961, 0, "2/3"], ["B", "3a", 0.91, 0, "2/3"], ["P", "3b", 0.3813, 0, "1/6"], ["O", "3b", 0.9609, 0, "1/6"], ["O", "6c", 0.1336, 0.3137, 0.9643], ["O", "6c", 0.1462, 0.5621, 0.7075]], "relaxed_in": "r²SCAN", "starting_structure": "a guess, made by putting other elements into another crystal's structure, with its cell estimated from like compounds, by learned potentials and a fit to DFT's volumes"}, "ground_state": {"method": "r²SCAN", "program": "dft", "energy_above_hull_meV_per_atom": 0, "magnetic_order": "none"}, "notes_on_the_results": {"notes": ["Every transition is moved up by 1.10 eV, which makes the least direct gap 7.12 eV, as in HSE06. That is also its band gap.", "The transition across r²SCAN's least direct gap, at Γ, is weak: its Kane energy 2|p|²/m is 0.08 eV, as a mean over polarisations (0.00 across c and 0.25 along c). The first transition at that point whose mean Kane energy is 1 eV or more lies 1.45 eV higher.", "Direct absorption that is under 1 per μm, but can still matter in a thick piece, begins at the least direct gap of 7.12 eV.", "The polarisations' onsets lie close together: their spread, from where one reaches 1 per μm to where all do, is 0.02 eV.", "Up to 14 eV, the mean ε₂, smoothed by 0.1 eV, has a peak of 3.3 at 11.4 eV."]}, "run_times": {"this_property": ["HSE06 single point with band energies (24 atoms, 18 k-points, bands at 2 k-points): 41 s on 32 vCPUs (Intel Xeon).", "r²SCAN single point with independent-particle optics, 2 runs (24 atoms, 4×4×4 k-mesh): 66 s (1 k-point for the optics, 64 empty bands) and 17 min (91 empty bands, k·p interpolation between the k-points) on 4 vCPUs (Intel Xeon).", "Together these used 95 vCPU-minutes."]}}